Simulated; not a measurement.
{"formula": "Mo2CuGa5", "space_group": "Cmmm", "property": "Bader charges", "method": {"name": "r²SCAN, with Bader's analysis of the density", "program": "our DFT code", "known_error": "In our tests on over 100 crystals, our DFT code's and VASP's mean charges of an element differed by 0.01 e in the median, and by about 0.3 e at most, in perchlorates, where our DFT code's match a calculation with all the electrons."}, "notes": ["A Bader charge is not an oxidation state: in a salt it's usually smaller, and in an alloy it also counts how the atoms share the space.", "Our own script averages the atoms' charges, and gives any maximum of the density on a bond between two like atoms of a non-metal or metalloid to those atoms.", "Electrons between the atoms, as in an electride, count as an atom's unless the density has a maximum there."], "caution": "The crystal's structure or ground state is in some doubt; see the notes after the results.", "values": {"mean_charges_e": {"Mo": 0.18, "Cu": -0.26, "Ga": -0.02}, "mean_basin_volumes_Å3": {"Mo": 16.3, "Cu": 12.8, "Ga": 14.0}}, "structure": {"cell": {"a": 5.269, "b": 8.333, "c": 5.271}, "sites": [["Mo", "2a", 0, 0, 0], ["Mo", "2c", 0.5, 0, 0.5], ["Cu", "2b", 0.5, 0, 0], ["Ga", "2d", 0, 0, 0.5], ["Ga", "8m", 0.25, 0.25, 0.2445]], "relaxed_in": "r²SCAN", "starting_structure": "a calculated one from the Open Quantum Materials Database"}, "ground_state": {"method": "r²SCAN", "program": "our DFT code", "energy_above_hull_meV_per_atom": 72, "magnetic_order": "none"}, "notes_on_the_results": {"notes": ["The remaining notes are on the crystal's structure and ground state.", "Another structure of this formula, one from OQMD in space group P-4m2, lies 68 meV per atom below the crystal."]}, "run_times": {"this_property": ["Our DFT code, r²SCAN single point with Bader charges (8 atoms, 720 k-points): 22 s on 4 vCPUs (AMD EPYC)."]}}